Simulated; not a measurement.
{"formula": "RhPt14Sb", "space_group": "Cmmm", "property": "electric field gradients and quadrupole couplings", "method": {"name": "r²SCAN", "program": "dft", "known_error": "In our tests on 74 crystals, 83 quadrupole couplings of various elements lay typically 10% from the measured ones, and within 25% four times in five, though small ones can be far off."}, "notes": ["Spin–orbit coupling is left out, which can move the gradients at and beside Pt and Sb. In our tests it moved some heavy elements' by next to nothing, and Bi's in Bi₂Se₃ by over half."], "caution": "Some of these results are doubtful; see the notes after them.", "structure": {"cell": {"a": 5.434, "b": 9.614, "c": 9.613}, "sites": [["Rh", "2a", 0, 0, 0], ["Pt", "2c", 0.5, 0, 0.5], ["Pt", "2d", 0, 0, 0.5], ["Pt", "4e", 0.25, 0.25, 0], ["Pt", "4f", 0.25, 0.25, 0.5], ["Pt", "8n", 0, 0.2478, 0.2514], ["Pt", "8o", 0.2492, 0, 0.2496], ["Sb", "2b", 0.5, 0, 0]], "relaxed_in": "r²SCAN", "starting_structure": "a calculated one from the Alexandria database"}, "values": {"sites": null}, "ground_state": {"method": "r²SCAN", "program": "dft", "energy_above_hull_meV_per_atom": 26, "magnetic_order": "none"}, "notes_on_the_results": {"notes": ["The gradients are for atoms at rest. Vzz is the tensor's principal value of largest size, in 10²¹ V/m², and η its asymmetry. A site's number counts its element's sites in the structure's order. None is given as a value, since a gradient at Pt didn't settle.", "At Pt1, Vzz = +4.58 along b and η = 0.88. A coarser mesh of k-points changes it by 11%.", "At Pt2, Vzz = +3.88 along a (towards a neighbouring Pt) and η = 0.26. A coarser mesh of k-points changes it by 10%.", "At Pt3, Vzz = +12.4 towards a neighbouring Sb and η = 0.79.", "The gradient at Pt4 didn't settle, since its Vzz of about +1.54 changes by 0.66 on a coarser mesh of k-points.", "At Pt5, Vzz = +2.59 at 89° to its shortest bond (to Pt) and η = 0.95. A coarser mesh of k-points changes it by 22%.", "At Pt6, Vzz = −7.15 towards a neighbouring Pt and η = 0.51.", "By Löwdin's projections, Pt1's d orbitals hold 8.95 electrons, and dxy + dx²−y² − (dxz + dyz)/2 − dz² is 0.00, with z along the axis of Vzz; Pt3's d orbitals hold 8.99 electrons, and dxy + dx²−y² − (dxz + dyz)/2 − dz² is −0.03, with z along the axis of Vzz; Pt6's d orbitals hold 8.96 electrons, and dxy + dx²−y² − (dxz + dyz)/2 − dz² is +0.09, with z along the axis of Vzz. These counts move charge from anions to cations, so they compare only between sites with like neighbours, and to about 0.03 electron. A positive imbalance makes Vzz more positive, but uneven p orbitals, which aren't counted, often outweigh it.", "Vzz at other sites: Rh +7.03, Sb −10.3.", "At another element's site that isn't called unsure, a coarser mesh of k-points may change the gradient by up to a quarter, or by 0.04 × 10²¹ V/m² where it is small.", "The remaining notes are on the crystal's structure and ground state.", "The crystal's relaxation moved far from the starting structure.", "The crystal's relaxation began in space group Amm2 with 16 atoms in the primitive cell, and ended within 0.03 Å of the higher symmetry of space group Cmmm."]}, "run_times": {"this_property": ["r²SCAN single point with electric field gradients, 2 runs (16 atoms, 800 eV cutoff): 2.0 min (405 k-points) and 3.4 min (768 k-points) on 16 vCPUs (Intel Xeon).", "r²SCAN single point (16 atoms, 864 k-points): 2.2 min on 16 vCPUs (Intel Xeon).", "Together these used 2.0 vCPU-hours."]}}